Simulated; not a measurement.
{"formula": "Au6ZnSb", "space_group": "P4/mmm", "property": "electric field gradients and quadrupole couplings", "method": {"name": "r²SCAN", "program": "dft", "known_error": "In our tests on 74 crystals, 83 quadrupole couplings of various elements lay typically 10% from the measured ones, and within 25% four times in five, though small ones can be far off."}, "notes": ["Spin–orbit coupling is left out, which can move the gradients at and beside Au and Sb. In our tests it moved some heavy elements' by next to nothing, and Bi's in Bi₂Se₃ by over half."], "caution": "Some of these results are doubtful; see the notes after them.", "values": {"sites": null}, "structure": {"cell": {"a": 4.078, "c": 8.74}, "sites": [["Au", "1a", 0, 0, 0], ["Au", "1b", 0, 0, 0.5], ["Au", "4i", 0, 0.5, 0.2288], ["Zn", "1c", 0.5, 0.5, 0], ["Sb", "1d", 0.5, 0.5, 0.5]], "relaxed_in": "r²SCAN", "starting_structure": "a calculated one from the Alexandria database"}, "ground_state": {"method": "r²SCAN", "program": "dft", "energy_above_hull_meV_per_atom": 96, "magnetic_order": "none"}, "notes_on_the_results": {"notes": ["The gradients are for atoms at rest. Vzz is the tensor's principal value of largest size, in 10²¹ V/m², and η its asymmetry. C_Q is the size of eQVzz/h, for ¹⁹⁷Au, which has spin 3/2 and Q = +547 mb (Stone, IAEA, INDC(NDS)-0833, 2021). A site's number counts its element's sites in the structure's order. None is given as a value, since a gradient at Au didn't settle.", "At Au1, Vzz = −13.5 along c and η = 0, so ¹⁹⁷Au has C_Q = 179 MHz and its NQR line at 89.5 MHz.", "The gradient at Au2 didn't settle, since its Vzz of about +0.07 changes by 0.49 on a coarser mesh of k-points.", "At Au3, Vzz = −9.46 at right angles to c and η = 0.37, so ¹⁹⁷Au has C_Q = 125 MHz and its NQR line at 64.0 MHz.", "By Löwdin's projections, Au1's d orbitals hold 9.78 electrons, and dxy + dx²−y² − (dxz + dyz)/2 − dz² is +0.01, with z along the axis of Vzz; Au3's d orbitals hold 9.77 electrons, and dxy + dx²−y² − (dxz + dyz)/2 − dz² is 0.00, with z along the axis of Vzz. These counts move charge from anions to cations, so they compare only between sites with like neighbours, and to about 0.03 electron. A positive imbalance makes Vzz more positive, but uneven p orbitals, which aren't counted, often outweigh it.", "Vzz at other sites: Zn −0.73, Sb +10.2.", "At another element's site that isn't called unsure, a coarser mesh of k-points may change the gradient by up to a quarter, or by 0.04 × 10²¹ V/m² where it is small."]}, "run_times": {"this_property": ["r²SCAN single point with electric field gradients (8 atoms, 2,700 k-points, 800 eV cutoff): 46 s on 16 vCPUs (Intel Xeon).", "r²SCAN single point with electric field gradients (8 atoms, 1,210 k-points, 800 eV cutoff): 1.8 min on 4 vCPUs (Intel Xeon).", "r²SCAN single point (8 atoms, 576 k-points): 38 s on 4 vCPUs (Intel Xeon).", "Together these used 22 vCPU-minutes."]}}